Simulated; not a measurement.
{"formula": "MnNiSb", "space_group": "F-43m", "property": "relaxed structure and ground state", "method": {"name": "revTPSS", "program": "VASP 6.6.1", "in_general": "The crystal is relaxed with density functional theory in VASP, a plane-wave PAW code, using revTPSS, a meta-GGA functional, with spin. DFT starts from a learned potential's guess (PET-MAD or PET-OMat) where that lies near the starting structure, and from the starting structure too where the guess goes far. A few collinear magnetic orders are tried wherever a moment survives, and the relaxation keeps the starting symmetry unless such an order lowers it. All this is at 0 K, for perfectly ordered crystals, without zero-point energy, spin–orbit coupling, a Hubbard U or long-range dispersion forces. VASP gives the energies, forces and stresses, and our own optimiser moves the atoms and the cell, with the stress corrected for the finite cutoff.", "caveats": ["In our tests this functional took one or more elements, which it isn't run on, to energies that seem too low by over 0.1 eV per atom. A compound could do the same."]}, "structure": {"cell": {"a": 5.824}, "sites": [["Mn", "4a", 0, 0, 0], ["Ni", "4c", 0.25, 0.25, 0.25], ["Sb", "4b", 0.5, 0.5, 0.5]], "relaxed_in": "revTPSS", "starting_structure": "a measured one from the Crystallography Open Database", "before_relaxation": {"space_group": "F-43m", "cell": {"a": 5.927}, "sites": [["Mn", "4a", 0, 0, 0], ["Ni", "4c", 0.25, 0.25, 0.25], ["Sb", "4b", 0.5, 0.5, 0.5]]}}, "values": {"volume_Å3_per_atom": 16.46, "density_g_per_cm3": 7.92, "formation_energy_eV_per_atom": -0.205, "band_gap_eV": 0.0, "magnetic_order": "ferromagnetic", "net_spin_moment_μB_per_formula_unit": 4.0, "largest_atomic_spin_moment_μB": 3.61}, "measured": ["Measured at an unlisted temperature: a = 5.927 Å (Otto et al., Journal of Physics: Condensed Matter 1, 2341, 1989; COD 1538915). The relaxed volume is 5.1% smaller."], "notes_on_the_results": {"notes": ["Relaxed MnNiSb: space group F-43m, 3 atoms in the primitive cell, 16.46 Å³ per atom, 7.92 g/cm³", "Neighbours: Mn has 4 Ni at 2.52 Å and 6 Sb at 2.91 Å. Ni has 4 Mn at 2.52 Å and 4 Sb at 2.52 Å. Sb has 4 Ni at 2.52 Å and 6 Mn at 2.91 Å.", "Formation energy: −0.205 eV per atom, from antiferromagnetic γ-Mn (space group I4/mmm, not its usual form), ferromagnetic fcc Ni (space group Fm-3m) and rhombohedral Sb (space group R-3m).", "Magnetism: ferromagnetic, with a net moment of 4.00 μB per formula unit (μ₀M = 0.944 T). The moments within atomic spheres, whose radii are about 0.4 of each atom's shortest bond and so grow with it, are Mn 3.61, Ni 0.28, Sb −0.04 μB.", "This is the lowest state found from five collinear starts. On the structure relaxed from parallel spins, rougher runs with fewer k-points give the states these energies in meV per Mn, by the share of Mn–Mn pairs that are opposed: parallel, 0; 1/4 at 4.12 Å and half at 5.82 Å, +96; 2/3 at 4.12 Å and none at 5.82 Å, +194; 2/3 at 4.12 Å and 1/3 at 5.82 Å, +220. With each relaxed and with the full k-points, the best other state of short period lies 182 meV per Mn higher. An order that turns over less often, as with two layers up and two down, or unevenly, as with one spin in four, lies closer to parallel spins, at +96 meV per Mn in the rougher runs, but isn't counted as the best other state. The list leaves out further states, from +238 up.", "Band gap (revTPSS): none, so it is a metal. The density of states at the Fermi level, averaged over about 0.1 eV, is 0.24 per eV per atom. Its spin polarisation is 100%, in favour of the majority spin. It is a half-metal: the minority spin has a gap of 0.49 eV, with the Fermi level 0.21 eV above the gap's lower edge."]}, "run_times": {"this_calculation": ["VASP, revTPSS single point, 6 runs (spin-polarised, light settings): from 79 s (3 atoms, 5×5×5 k-mesh) to 30 min (12 atoms, 128 k-points) on 4 vCPUs (AMD EPYC), summing to 71 min.", "VASP, revTPSS single point (6 atoms, 490 k-points, spin-polarised): 8.4 min on 16 vCPUs (AMD EPYC).", "The learned potential PET-OMat, finite-difference Hessian to precondition DFT's relaxation, 4 runs: from 10 s (6 atoms) to 13 s (3 atoms) on 4 vCPUs, summing to 45 s.", "VASP, revTPSS relaxation (3 atoms, 7×7×7 k-mesh, spin-polarised, 3 steps): 3.9 min on 4 vCPUs (AMD EPYC).", "VASP, revTPSS relaxation, 3 runs (spin-polarised): from 6.4 min (3 atoms, 13×13×13 k-mesh, 3 steps) to 26 min (6 atoms, 490 k-points, 5 steps) on 16 vCPUs, summing to 42 min.", "VASP, revTPSS single point with band energies (3 atoms, 13×13×13 k-mesh, bands at 145 k-points, spin-polarised): 5.0 min on 16 vCPUs (AMD EPYC).", "Together these used 20 vCPU-hours."]}}